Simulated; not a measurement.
{"formula": "Pd2Pt5Ag", "space_group": "Pbam", "property": "relaxed structure and formation energy", "method": {"name": "r²SCAN", "program": "dft", "known_error": "On alloys and other crystals with few anions or none in our tests, it missed measured formation enthalpies by 0.05 eV per atom and volumes by 1.5% on average. Its competing phases and elements may have used any of our builds. Put on one zero, their energies agreed within 0.13 meV per atom in nine of ten, but about one magnetic run in fifty ended in another state."}, "notes": ["A learned potential took the relaxation's first steps, and DFT finished it. No distortion of lower symmetry was looked for, except any that an order of spins or orbitals brings, so the crystal may be unstable against one.", "The values with spin–orbit coupling rest on a further run, with no atom moved. All the others leave it out.", "The hull is built from a list of measured and predicted phases of these elements, in the same method. Most of those were relaxed by a learned potential and then loosely by DFT, which in a few left the potential's cell as it was.", "In our tests the cohesive energies of 22 transition metals missed by 0.4 eV per atom on average, and a compound carries its elements' errors in proportion.", "The states at the Fermi level are averaged over about 0.1 eV.", "A label such as Pt1 counts that element's sites, in the structure's order.", "The formation energy is relative to fcc Pd (ferromagnetic in r²SCAN, unlike the real metal; the moments lower that metal by about 10 meV per Pd atom), fcc Pt and fcc Ag.", "Our list of phases has no other structure of this formula, so none was compared."], "structure": {"cell": {"a": 5.584, "b": 11.26, "c": 3.912}, "sites": [["Pd", "4g", 0.2436, 0.3774, 0], ["Pt", "2b", 0, 0, 0.5], ["Pt", "4g", 0.236, 0.1302, 0], ["Pt", "4h", 0.013, 0.7488, 0.5], ["Ag", "2d", 0, 0.5, 0.5]], "relaxed_in": "r²SCAN", "before_relaxation": {"source": "a calculated one from the Alexandria database", "space_group": "Pbam", "cell": {"a": 5.681, "b": 11.415, "c": 3.894}, "sites": [["Pd", "4g", 0.2462, 0.3767, 0], ["Pt", "2b", 0, 0, 0.5], ["Pt", "4g", 0.2372, 0.1304, 0], ["Pt", "4h", 0.0103, 0.7484, 0.5], ["Ag", "2d", 0, 0.5, 0.5]]}}, "values": {"formation_energy_eV_per_atom": -0.013, "energy_above_hull_meV_per_atom": 33, "cohesive_energy_eV_per_atom": 4.95, "band_gap_eV": 0.0, "states_at_fermi_level_per_eV_per_atom": 1.5, "unenhanced_sommerfeld_coefficient_mJ_per_K2_per_mol_of_atoms": 3.53, "density_g_per_cm3": 17.5, "volume_Å3_per_atom": 15.37, "magnetic_order": "none", "list_of_orders": [{"order": "parallel spins", "energy_meV_per_magnetic_atom": -0.3}, {"order": "no moments", "energy_meV_per_magnetic_atom": 0}], "formation_energy_with_spin_orbit_eV_per_atom": -0.015, "band_gap_with_spin_orbit_eV": 0.0, "states_at_fermi_level_with_spin_orbit_per_eV_per_atom": 1.4, "dimensions_of_bonding": 3, "is_polar": false, "nearest_neighbours_Å": {"Pd–Ag": 2.75, "Pd–Pt": 2.75, "Pt–Pt": 2.75}, "neighbours": {"Pd": "10 Pt at 2.75 to 2.85 Å and 2 Ag at 2.75 Å [cuboctahedron]", "Pt1": "6 Pt (4 at 2.78 and 2 at 2.83 Å), 4 Pd at 2.79 Å and 2 Ag at 2.79 Å [cuboctahedron]", "Pt2": "4 Pd at 2.75 to 2.85 Å, 6 Pt (2 at 2.75, 2 at 2.76 and 2 at 2.78 Å) and 2 Ag at 2.85 Å [cuboctahedron]", "Pt3": "7 Pt at 2.75 to 2.83 Å, 4 Pd (2 at 2.79 and 2 at 2.81 Å) and 1 Ag at 2.80 Å [cuboctahedron]", "Ag": "4 Pd at 2.75 Å and 8 Pt (2 at 2.79, 2 at 2.80 and 4 at 2.85 Å) [cuboctahedron]"}, "shortest_distances_of_other_pairs_Å": {"Pd–Pd": 3.88, "Ag–Ag": 3.91}, "lowest_mixture_of_other_formulas": [{"formula": "Pd3Pt5", "space_group": "R-3m", "share_of_atoms": 0.5, "formation_energy_eV_per_atom": -0.036, "structure_is_from": "Alexandria"}, {"formula": "PtAg", "space_group": "R-3m", "share_of_atoms": 0.25, "formation_energy_eV_per_atom": -0.082, "structure_is_from": "the Materials Project"}, {"formula": "PdPt3", "space_group": "Cmmm", "share_of_atoms": 0.25, "formation_energy_eV_per_atom": -0.03, "structure_is_from": "Alexandria"}], "energy_above_that_mixture_meV_per_atom": 33}, "notes_on_the_results": {"notes": ["This is the lowest state found from 11 collinear starts. The list's distances and energies, per Pd or Pt atom, are from rougher runs with fewer k-points, on the structure relaxed from parallel spins. With the two compared states relaxed and with the full k-points, the lowest of them loses its moments."]}, "run_times": {"relaxation_and_ground_state": ["The learned potential PET-MAD, first guess at the structure, which DFT may not use (16 atoms): 10 s on 4 vCPUs (AMD EPYC).", "r²SCAN single point, 3 runs (16 atoms): from 29 s (32 k-points, spin-polarised) to 38 s (140 k-points, light settings) on 4 vCPUs (Intel Xeon), summing to 1.7 min.", "r²SCAN single point, 21 runs: from 8 s (16 atoms, 378 k-points) to 2.9 min (16 atoms, 378 k-points, spin-polarised) on 16 vCPUs, summing to 14 min.", "r²SCAN relaxation, 2 runs (16 atoms, 180 k-points, spin-polarised, 8 steps): 32 s to 2.0 min each on 16 vCPUs.", "r²SCAN single point with band energies (16 atoms, 180 k-points, bands at 179 k-points): 14 s on 16 vCPUs (AMD EPYC).", "r²SCAN single point with density of states (16 atoms, 72 k-points, 576-point k-mesh for the density of states): 18 s on 16 vCPUs (Intel Xeon).", "r²SCAN+SOC single point with density of states (16 atoms, 72 k-points, 576-point k-mesh for the density of states): 30 s on 16 vCPUs (AMD EPYC).", "Together these used 4.8 vCPU-hours."]}}